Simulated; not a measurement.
{"series": "Permittivity and gap: rock-salt MgO with n times 1 Al for Mg and 1 N for O, in the lowest arrangement found, stress-free", "what_changes": "the share", "about": "These values are gathered from the members' own records, and the series may have further members that aren't given here. A pair of members is compared in the methods that have both. The methods disagree on it if two put it in opposite orders, each by more than any stated margin, and it's otherwise too close to tell if one is within that margin. Signs are counted likewise. A percentage is null where the mean size is within the margin. Agreement between methods doesn't show that they're right.", "quantities": [{"quantity": "1000 over the mean static permittivity", "methods_and_checks": [{"for": ["n = 0"], "about": "DFT in VASP at 0 K, in small ordered cells, from structures that the learned potential PET-MAD proposed. Each functional has its own relaxations. Of the checks against measurements that bear on such cells, r²SCAN+rVV10 passed 2 and missed none, as the members' records say. Measured films of about Mg₁₃Be₃O₁₆ have a permittivity of 18 (Lee and others), nearly twice MgO's, which this method misses: r²SCAN+rVV10 gives about 9.6, against MgO's 9.5."}, {"for": ["n = 1 in 16 formula units, Mg₁₅AlO₁₅N", "n = 2 in 16 formula units, Mg₁₄Al₂O₁₄N₂"], "about": "DFT in VASP at 0 K, in small ordered cells, from structures that the learned potential PET-MAD proposed. Each functional has its own relaxations. Of the checks against measurements that bear on such cells, r²SCAN+rVV10 passed 2 and missed 1, as the members' records say. It missed the check of changes with doping and alloying. A doped cell is one arrangement in one shape of cell, either of which can decide the sign of a change. Measured films of about Mg₁₃Be₃O₁₆ have a permittivity of 18 (Lee and others), nearly twice MgO's, which this method misses: r²SCAN+rVV10 gives about 9.6, against MgO's 9.5."}], "members": [{"member": "n = 0", "r²SCAN+rVV10": 105.7, "PBEsol": 99.1, "LDA": 106.3}, {"member": "n = 1 in 16 formula units, Mg₁₅AlO₁₅N", "r²SCAN+rVV10": 93.1, "PBEsol": 86.9, "LDA": 94.1}, {"member": "n = 2 in 16 formula units, Mg₁₄Al₂O₁₄N₂", "r²SCAN+rVV10": 83.2, "PBEsol": 77.5, "LDA": 84.9}], "agreement": {"margin": 0.8, "all methods": {"on_each_member's_sign": {"agree": 3, "disagree": 0}, "on_each_pair's_order": {"agree": 3, "disagree": 0}}, "PBEsol against r²SCAN+rVV10": {"on_each_member's_sign": {"agree": 3, "disagree": 0}, "on_each_pair's_order": {"agree": 3, "disagree": 0}, "mean_difference": -6.17, "mean_absolute_difference_as_percent_of_the_mean_size": 6.6, "mean_absolute_difference_in_changes_between_members_as_percent_of_their_mean_size": 4.0}, "LDA against r²SCAN+rVV10": {"on_each_member's_sign": {"agree": 3, "disagree": 0}, "on_each_pair's_order": {"agree": 3, "disagree": 0}, "mean_difference": 1.1, "mean_absolute_difference_as_percent_of_the_mean_size": 1.2, "mean_absolute_difference_in_changes_between_members_as_percent_of_their_mean_size": 4.9}}}, {"quantity": "the permittivity between fields of ±1 MV/cm along the most polarisable axis", "methods_and_checks": [{"for": ["n = 0"], "about": "DFT in VASP at 0 K, in small ordered cells, from structures that the learned potential PET-MAD proposed. Each functional has its own relaxations. For such cells it has no check against measurements."}, {"for": ["n = 1 in 16 formula units, Mg₁₅AlO₁₅N", "n = 2 in 16 formula units, Mg₁₄Al₂O₁₄N₂"], "about": "DFT in VASP at 0 K, in small ordered cells, from structures that the learned potential PET-MAD proposed. Each functional has its own relaxations. For such cells it has no check against measurements. A doped cell is one arrangement in one shape of cell, either of which can decide the sign of a change."}], "members": [{"member": "n = 0", "r²SCAN+rVV10": 9.47, "PBEsol": 10.1, "LDA": 9.4}, {"member": "n = 1 in 16 formula units, Mg₁₅AlO₁₅N", "r²SCAN+rVV10": 10.8, "PBEsol": 11.6, "LDA": 10.7}, {"member": "n = 2 in 16 formula units, Mg₁₄Al₂O₁₄N₂", "r²SCAN+rVV10": 12.2, "PBEsol": 13.0, "LDA": 11.9}], "agreement": {"margin": 0.4, "all methods": {"on_each_member's_sign": {"agree": 3, "disagree": 0}, "on_each_pair's_order": {"agree": 3, "disagree": 0}}, "PBEsol against r²SCAN+rVV10": {"on_each_member's_sign": {"agree": 3, "disagree": 0}, "on_each_pair's_order": {"agree": 3, "disagree": 0}, "mean_difference": 0.743, "mean_absolute_difference_as_percent_of_the_mean_size": 6.9, "mean_absolute_difference_in_changes_between_members_as_percent_of_their_mean_size": 6.2}, "LDA against r²SCAN+rVV10": {"on_each_member's_sign": {"agree": 3, "disagree": 0}, "on_each_pair's_order": {"agree": 3, "disagree": 0}, "mean_difference": -0.157, "mean_absolute_difference_as_percent_of_the_mean_size": 1.4, "mean_absolute_difference_in_changes_between_members_as_percent_of_their_mean_size": 8.4}}}, {"quantity": "the gap, in eV", "methods_and_checks": [{"for": ["n = 0"], "about": "DFT in VASP at 0 K, in small ordered cells, from structures that the learned potential PET-MAD proposed. Each functional has its own relaxations, but for the hybrids and any G₀W₀, which are on the r²SCAN+rVV10 structures. Of the checks against measurements that bear on such cells, HSE06 passed 1 and missed none, as the members' records say."}, {"for": ["n = 1 in 16 formula units, Mg₁₅AlO₁₅N", "n = 2 in 16 formula units, Mg₁₄Al₂O₁₄N₂"], "about": "DFT in VASP at 0 K, in small ordered cells, from structures that the learned potential PET-MAD proposed. Each functional has its own relaxations, but for the hybrids and any G₀W₀, which are on the r²SCAN+rVV10 structures. Of the checks against measurements that bear on such cells, HSE06 passed 1 and missed none, as the members' records say. A doped cell is one arrangement in one shape of cell, either of which can decide the sign of a change."}], "members": [{"member": "n = 0", "r²SCAN+rVV10": 5.75, "PBEsol": 4.65, "LDA": 5.04, "HSE06": 6.66, "dielectric-dependent hybrid": 8.11, "G₀W₀": 7.8}, {"member": "n = 1 in 16 formula units, Mg₁₅AlO₁₅N", "r²SCAN+rVV10": 4.51, "PBEsol": 3.57, "LDA": 3.9, "HSE06": 5.36, "dielectric-dependent hybrid": 6.62}, {"member": "n = 2 in 16 formula units, Mg₁₄Al₂O₁₄N₂", "r²SCAN+rVV10": 4.47, "PBEsol": 3.53, "LDA": 3.85, "HSE06": 5.27, "dielectric-dependent hybrid": 6.43}], "agreement": {"margin": 0.02, "all methods": {"on_each_member's_sign": {"agree": 3, "disagree": 0}, "on_each_pair's_order": {"agree": 3, "disagree": 0}}, "PBEsol against r²SCAN+rVV10": {"on_each_member's_sign": {"agree": 3, "disagree": 0}, "on_each_pair's_order": {"agree": 3, "disagree": 0}, "mean_difference": -0.993, "mean_absolute_difference_as_percent_of_the_mean_size": 20.2, "mean_absolute_difference_in_changes_between_members_as_percent_of_their_mean_size": 12.5}, "LDA against r²SCAN+rVV10": {"on_each_member's_sign": {"agree": 3, "disagree": 0}, "on_each_pair's_order": {"agree": 3, "disagree": 0}, "mean_difference": -0.647, "mean_absolute_difference_as_percent_of_the_mean_size": 13.2, "mean_absolute_difference_in_changes_between_members_as_percent_of_their_mean_size": 7.8}, "HSE06 against r²SCAN+rVV10": {"on_each_member's_sign": {"agree": 3, "disagree": 0}, "on_each_pair's_order": {"agree": 3, "disagree": 0}, "mean_difference": 0.853, "mean_absolute_difference_as_percent_of_the_mean_size": 17.4, "mean_absolute_difference_in_changes_between_members_as_percent_of_their_mean_size": 8.6}, "dielectric-dependent hybrid against r²SCAN+rVV10": {"on_each_member's_sign": {"agree": 3, "disagree": 0}, "on_each_pair's_order": {"agree": 3, "disagree": 0}, "mean_difference": 2.14, "mean_absolute_difference_as_percent_of_the_mean_size": 43.7, "mean_absolute_difference_in_changes_between_members_as_percent_of_their_mean_size": 31.2}}}]}